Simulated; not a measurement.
{"formula": "MgZnSe2", "space_group": "P3m1", "property": "surface energy and band edges", "of": {"face": "(1 0 -1 0)", "terminations": ["MgSe, with ZnSe at 1.18 Å beneath it as cut", "ZnSe, with MgSe at 1.18 Å beneath it as cut"]}, "method": {"name": "r²SCAN+rVV10 on a slab, with HSE06 for the band edges that are marked so", "program": "dft", "known_error": "In our tests on ten faces, ionisation energies were on average 0.4 eV off in HSE06 and 0.8 in r²SCAN, and up to 1.1 and 1.7 too low (MgO), and seven faces' affinities 0.3 and 0.4 eV off on average, and up to 0.9 and 1.2; the surface energy is untested."}, "notes": ["The band edges are the crystal's own, and leave out the face's states in the gap, which either side may hold.", "The cut breaks 3.6 Mg–Se (2.52 Å) and 3.6 Zn–Se (2.49 Å) bonds per nm², for the two new faces together.", "The slab's two sides differ, so its energy and stress are their means, and any pair of numbers is in the order of the terminations.", "The slab is bare and stoichiometric. A learned potential (PET-OMat) chose its cut and starting positions, from which r²SCAN+rVV10 relaxed it, with its middle held. A reconstruction may have been missed.", "The remaining notes are on the crystal's structure and ground state.", "The gap in r²SCAN+rVV10 is typically 20 to 30% too narrow, by our tests."], "caution": "The crystal's structure or ground state is in some doubt; see the notes after the results.", "values": {"mean_surface_energy_J_per_m2": 0.52, "ionisation_energy_eV": [5.89, 6.54], "electron_affinity_eV": [3.65, 4.31], "ionisation_energy_hse06_eV": [6.23, 6.85], "electron_affinity_hse06_eV": [3.46, 4.08], "filled_surface_states_above_valence_top_eV": 0.11, "mean_tensile_surface_stress_averaged_over_directions_N_per_m": 0.3, "outer_atoms_move_out_from_slab_middle_A": [{"Mg": -0.42, "Se": 0.07}, {"Zn": -0.65, "Se": 0.3}]}, "structure": {"cell": {"a": 4.086, "c": 6.706}, "sites": [["Mg", "1a", 0, 0, 0], ["Zn", "1b", "1/3", "2/3", 0.4989], ["Se", "1a", 0, 0, 0.6157], ["Se", "1b", "1/3", "2/3", 0.1341]], "relaxed_in": "r²SCAN+rVV10", "starting_structure": "a calculated one from the Open Quantum Materials Database", "slab": {"atoms": 24, "thickness_A": 21.2, "surface_cell": {"a": 4.09, "b": 6.71, "gamma": 90.0}}}, "ground_state": {"method": "r²SCAN+rVV10", "program": "dft", "energy_above_hull_meV_per_atom": 33, "magnetic_order": "none"}, "notes_on_the_results": {"notes": ["The remaining notes are on the crystal's structure and ground state.", "Another structure of this formula, one from Alexandria in space group Pna2_1, lies 9 meV per atom below the crystal."]}, "run_times": {"this_property": ["The learned potential PET-OMat, first guess at the structure, which DFT may not use (4 atoms): 10 s on 4 vCPUs (AMD EPYC).", "The learned potential PET-OMat, screening and relaxations of candidate slabs, 4 runs (at most 128 atoms): from 25 s (1 face) to 1.9 min (12 faces) on 16 vCPUs, summing to 4.2 min.", "r²SCAN+rVV10 relaxation in a fixed cell, 6 runs (cell with vacuum): from 16 s (16 atoms, 12 k-points, 4 steps) to 3.5 min (72 atoms, 4 k-points, 9 steps) on 16 vCPUs (Intel Xeon), summing to 6.5 min.", "r²SCAN+rVV10 single point, 10 runs (cell with vacuum): from 13 s (24 atoms, 15 k-points) to 3.7 min (40 atoms, 56 k-points) on 16 vCPUs (Intel Xeon), summing to 11 min.", "r²SCAN+rVV10 single point, 8 runs: from 11 s (4 atoms, 108 k-points) to 2.5 min (4 atoms, 2,128 k-points) on 4 vCPUs (Intel Xeon), summing to 5.0 min.", "r²SCAN+rVV10 single point with band energies, 3 runs (cell with vacuum): from 49 s (24 atoms, 15 k-points, bands at 26 k-points) to 3.5 min (72 atoms, 9 k-points, bands at 17 k-points) on 16 vCPUs (Intel Xeon), summing to 5.4 min.", "r²SCAN+rVV10 single point with band energies, 2 runs (4 atoms, bands at 1 k-point): 8 s (75 k-points) and 10 s (144 k-points) on 4 vCPUs (Intel Xeon).", "HSE06 single point (4 atoms, 144 k-points): 8 s on 16 vCPUs (AMD EPYC).", "HSE06 single point, 3 runs (cell with vacuum): from 29 s (16 atoms, 6 k-points) to 2.1 min (48 atoms, 4 k-points) on 16 vCPUs (Intel Xeon), summing to 3.5 min.", "Together these used 8.6 vCPU-hours.", "These runs were for 4 cuts of its faces together."]}}